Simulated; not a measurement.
{"property": "how strain changes a hop's barrier", "host": "hcp Ru", "formula": "Ru", "defect": "an interstitial N", "symbol": "N_i", "method": "Plane-wave PAW DFT, in a supercell of 96 sites with 4×4×4 k-points, Methfessel–Paxton smearing of 0.2 eV and the defect's own symmetry, at 0 K and without vibrations, dispersion or spin–orbit coupling. The starts are the lowest form and the highest saddle of the lowest path for long-range travel that a search with elastic bands had found in r²SCAN, without strain and with an older build. PBEsol relaxed the atoms to 0.005 eV/Å without strain, and to 0.01 at each strain of the series. The saddle, to twice those forces, came from a minimum-mode search on 2×2×2 k-points that tested its curvature and order once but not its ends, and was mostly followed by relaxations across that mode and our own Newton steps along it. r²SCAN and RPBE each moved the atoms again, without strain. Each method has its own lattice and elastic constants, and its cutoff's middle is 510 eV in PBEsol, 570 eV in r²SCAN and 510 eV in RPBE. Each relaxed cell was searched for lower electronic states of that symmetry. A strained one starts from the unstrained structure and magnetic order, so another form may come lower under strain. Dipoles come from the stress less the perfect supercell's, averaged over the defect's own symmetry.", "known_error": "This kind missed its check against measurements. The main methods missed five measured migration volumes, all small and four of them in metals, by 93% of their mean size on average, and one in its sign. PBEsol came within 15% on average of ten activation volumes of diffusion in Cu, Ag, Au and Al, but those are mostly the vacancy's formation. Five interstitials' anisotropies at rest in bcc metals came within 4% on average, though four were measured only as one range. No compound or saddle's anisotropy was checked. The k-mesh suits the barrier and the migration volume, in which its error mostly cancels, but is coarse for each state's own relaxation volume and dipole. ", "definitions": "Strain and stress are positive in tension. The conventional cell's a lies along x and its b in the plane of x and y, and tensors are listed as xx, yy, zz, yz, xz and xy. The elastic dipole is minus the formation energy's slope in the strain, with the atoms' chemical potentials fixed. The relaxation volume is that energy's slope in the pressure, where 1 Å³ is 6.24 meV/GPa. It's the crystal's change of volume at a fixed number of sites. An atom's listed neighbours are only its nearest, and may leave out bonds that are over about a tenth longer. The barrier is the saddle's energy over the lowest form's, which needn't lie beside it, and leaves out the defect's formation. The migration dipole is the saddle's less the mean over the lowest form's orientations, and a positive migration volume means that pressure raises the barrier. Under biaxial strain the crystal is a film on the named plane with a free face, and under uniaxial stress a bar along the named direction with free sides, both by linear elasticity.", "notes": ["In this host the slopes under biaxial strain or uniaxial stress may depend on the k-mesh. In three of eight repeats on a finer k-mesh in non-cubic metals, a single defect's slope under biaxial strain or uniaxial stress moved by 12 to 17%, while its volume held.", "Another form lay within 0.15 eV of the lowest, and could fall below it under strain.", "Another path's top lay within 0.15 eV of this saddle, and could come lower under strain.", "Without strain, one such path runs only along one line, or any equivalent one, and the search found none as low that spreads further."], "host_crystal": {"space_group": "P6_3/mmc", "a_b_c_Å": {"PBEsol": [2.691, 2.691, 4.247], "r²SCAN": [2.704, 2.704, 4.262], "RPBE": [2.734, 2.734, 4.312]}, "volume_per_atom_Å3": {"PBEsol": 13.32, "r²SCAN": 13.49, "RPBE": 13.96}, "bulk_modulus_GPa": {"PBEsol": 348, "r²SCAN": 338, "RPBE": 296}, "elastic_constants_in_PBEsol_GPa": {"C11": 630, "C12": 203, "C13": 189, "C33": 712, "C44": 209, "C66": 214}}, "lowest_form": {"structure_in_PBEsol": {"point_group_within_0.04_Å": "-3m", "in_words": "One N lies between the sites, with 6 Ru at 1.99 Å.", "nearest_atoms_Å": ["N 0.00 0.00 0.00", "Ru -1.44 0.83 1.10", "Ru 1.44 -0.83 -1.10", "Ru -1.44 -0.83 -1.10", "Ru 0.00 -1.66 1.10", "Ru 0.00 1.66 -1.10", "Ru 1.44 0.83 1.10"]}, "Bader_charges_and_volumes_in_PBEsol": "N -1.07 e and 6.7 Å³", "elastic_dipole_eV": {"PBEsol": [16.6, 16.6, 17.3, 0.0, 0.0, 0.0], "r²SCAN": [17.0, 17.0, 17.2, 0.0, 0.0, 0.0], "RPBE": [14.9, 14.9, 15.8, 0.0, 0.0, 0.0]}, "relaxation_volume_Å3": {"PBEsol": 7.7, "r²SCAN": 8.1, "RPBE": 8.2}}, "saddle": {"structure_in_PBEsol": {"point_group_within_0.04_Å": "-6m2", "in_words": "One N lies between the sites, with 3 Ru at 1.81 Å and 6 Ru at 2.65 Å.", "nearest_atoms_Å": ["N 0.00 0.00 0.00", "Ru 1.56 -0.90 0.00", "Ru -1.56 -0.90 0.00", "Ru 0.00 1.81 0.00", "Ru -1.36 0.79 2.13", "Ru -1.36 0.79 -2.13", "Ru 0.00 -1.58 2.13", "Ru 0.00 -1.58 -2.13", "Ru 1.36 0.79 2.13", "Ru 1.36 0.79 -2.13"]}, "Bader_charges_and_volumes_in_PBEsol": "N -0.89 e and 7.0 Å³", "elastic_dipole_eV": {"PBEsol": [26.7, 26.7, 9.5, 0.0, 0.0, 0.0], "r²SCAN": [26.5, 26.5, 10.2, 0.0, 0.0, 0.0], "RPBE": [24.0, 24.0, 9.5, 0.0, 0.0, 0.0]}, "relaxation_volume_Å3": {"PBEsol": 9.9, "r²SCAN": 10.2, "RPBE": 10.6}}, "hop": {"largest_moves_between_its_ends": "N by (0.0, 0.0, -2.1) Å", "barrier_eV": {"PBEsol": 1.07, "r²SCAN": 0.99, "RPBE": 0.87}, "migration_dipole_eV": {"PBEsol": [10.1, 10.1, -7.8, 0.0, 0.0, 0.0], "r²SCAN": [9.5, 9.5, -7.0, 0.0, 0.0, 0.0], "RPBE": [9.1, 9.1, -6.3, 0.0, 0.0, 0.0]}, "migration_volume_Å3": {"PBEsol": 2.2, "r²SCAN": 2.1, "RPBE": 2.4}, "slopes_of_the_barrier": {"meV_per_%_of_biaxial_strain": {"(0 0 1)": {"PBEsol": -244, "r²SCAN": -227, "RPBE": -214}}, "meV_per_%_of_strain_under_uniaxial_stress": {"[1 0 0]": {"PBEsol": -90, "r²SCAN": -84, "RPBE": -80}}}, "classical_rates_with_an_assumed_prefactor_of_1e13_per_s": {"at_400_°C": {"log10_of_hops_per_s": {"PBEsol": 5.0, "r²SCAN": 5.6, "RPBE": 6.5}, "factor_at_1_GPa_of_pressure": {"PBEsol": 0.79, "r²SCAN": 0.79, "RPBE": 0.77}, "range_of_the_methods_in_decades": 1.5}}}, "agreement_of_the_methods": "Each of the defect's volumes and slopes has 3 methods. Of the 5 that aren't close to zero, they agree on every sign, and their range is a median 11% of the largest size.", "series_in_PBEsol": {"hydrostatic_pressure": {"volume_change_%": [-1.5, 0.0, 1.5], "pressure_GPa": [5.41, 0.0, -5.01], "lowest_form": {"mean_distance_from_N_to_its_6_nearest_Ru_Å": [1.983, 1.992, 2.002]}, "saddle": {"mean_distance_from_N_to_its_3_nearest_Ru_Å": [1.8, 1.807, 1.814]}, "barrier_eV": [1.138, 1.067, 0.997]}, "biaxial_strain_on_(0 0 1)": {"strain_%": [-2.0, -1.0, 0.0, 1.0, 2.0], "stress_GPa": [-16.56, -7.79, 0.0, 6.87, 12.89], "volume_change_per_unit_strain": 1.47, "lowest_form": {"mean_distance_from_N_to_its_6_nearest_Ru_Å": [1.973, 1.982, 1.992, 2.004, 2.015]}, "saddle": {"mean_distance_from_N_to_its_3_nearest_Ru_Å": [1.78, 1.793, 1.807, 1.821, 1.835]}, "barrier_eV": [1.646, 1.333, 1.067, 0.843, 0.658]}, "uniaxial_stress_along_[1 0 0]": {"strain_%": [-1.0, 0.0, 1.0], "stress_GPa": [-5.65, 0.0, 5.15], "volume_change_per_unit_strain": 0.54, "lowest_form": {"mean_distance_from_N_to_its_6_nearest_Ru_Å": [1.989, 1.992, 1.997]}, "saddle": {"mean_distance_from_N_to_its_3_nearest_Ru_Å": [1.802, 1.807, 1.812]}, "barrier_eV": [1.153, 1.067, 0.974]}}, "run_times": ["PBEsol relaxation and search for lower states of the perfect supercell, in the DFT code (96 atoms): 76 s on 32 vCPUs (AMD EPYC).", "PBEsol relaxation and search for lower states, in the DFT code (97 atoms): 186 s on 32 vCPUs (AMD EPYC).", "PBEsol relaxations and searches for lower states under strain of the perfect supercell, in the DFT code, 3 runs (96 atoms): 139 to 307 s each on 32 vCPUs (AMD EPYC).", "PBEsol relaxations and searches for lower states under strain, in the DFT code, 3 runs (97 atoms): 386 to 679 s each on 32 vCPUs (AMD EPYC).", "PBEsol saddle search, in the DFT code (97 atoms): 287 s on 32 vCPUs (AMD EPYC).", "PBEsol saddle search and search for lower states, in the DFT code (97 atoms): 176 s on 32 vCPUs (AMD EPYC).", "PBEsol saddle searches and searches for lower states under strain, in the DFT code, 3 runs (97 atoms): 363 to 886 s each on 32 vCPUs (AMD EPYC).", "r²SCAN relaxation and search for lower states of the perfect supercell, in the DFT code (96 atoms): 124 s on 32 vCPUs (AMD EPYC).", "r²SCAN relaxation and search for lower states, in the DFT code (97 atoms): 314 s on 32 vCPUs (AMD EPYC).", "r²SCAN saddle search and search for lower states, in the DFT code (97 atoms): 390 s on 32 vCPUs (AMD EPYC).", "RPBE relaxation and search for lower states of the perfect supercell, in the DFT code (96 atoms): 71 s on 32 vCPUs (AMD EPYC).", "RPBE relaxation and search for lower states, in the DFT code (97 atoms): 163 s on 32 vCPUs (AMD EPYC).", "RPBE saddle search and search for lower states, in the DFT code (97 atoms): 203 s on 32 vCPUs (AMD EPYC)."]}